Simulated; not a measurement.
{"formula": "AsSeS", "space_group": "P2_1", "property": "Seebeck coefficient against doping and temperature", "of": {"carriers": "electrons"}, "method": {"name": "Boltzmann equation at a constant relaxation time, on HSE06's bands with spin–orbit coupling, as our own script fitted them to its levels and r²SCAN's", "program": "The DFT code and BoltzTraP2 26.3.1", "known_error": "In our only tests with gaps over 1 eV in r²SCAN, on three oxides and TiCoSb, whose gaps reach 2.2 eV, it fell short of all 14 measured coefficients, typically by a third."}, "notes": ["Each mass is that of one parabolic band with as many electrons and the same conductivity or Seebeck coefficient.", "The values without an axis are for grains of all orientations side by side. In so low a symmetry the axes are the conductivity's principal ones, which are found anew at each doping and temperature.", "While one sign of carrier conducts, the coefficient depends on how the relaxation time changes with energy, and not on its length. The second set of values has scattering in proportion to the density of states, which in doped crystals missed measurements by more, nearly always falling short, and sometimes had the wrong sign.", "The highest power factor is sought among the dopings of 10¹⁷ to 10²¹ per cm³ that give the coefficient the carriers' own sign, and leave the Fermi level within 0.5 eV of the gap.", "Doping only moves the Fermi level in the static crystal's bands, which is crude at 10²¹ per cm³. Phonon drag and polarons are left out, and whether the crystal can be so doped or so heated isn't calculated.", "The remaining notes are on the crystal's structure and ground state.", "The gap in r²SCAN+rVV10 is typically 20 to 30% too narrow, by our tests."], "caution": "The crystal's structure or ground state is in some doubt; see the notes after the results.", "values": {"net_doping_per_cm3": [1e+18, 1e+19, 1e+20, 1e+21], "seebeck_coefficient_microvolt_per_K": {"300 K": [-574, -377, -192, -57], "600 K": [-668, -470, -276, -106], "900 K": [-720, -522, -325, -140]}, "seebeck_coefficient_with_scattering_by_density_of_states_microvolt_per_K": {"300 K": [-503, -308, -133, -9], "600 K": [-602, -405, -212, -45], "900 K": [-657, -459, -263, -81]}, "seebeck_coefficient_by_axis_microvolt_per_K": {"best conducting": {"300 K": [-570, -374, -191, -61], "600 K": [-671, -473, -279, -105], "900 K": [-719, -521, -324, -135]}, "second": {"300 K": [-576, -380, -192, -49], "600 K": [-662, -464, -269, -99], "900 K": [-714, -516, -319, -138]}, "third": {"300 K": [-575, -378, -192, -61], "600 K": [-672, -474, -280, -116], "900 K": [-728, -530, -334, -152]}}, "conductivity_over_relaxation_time_1e18_per_ohm_m_s": {"300 K": [0.034, 0.34, 3.2, 23], "600 K": [0.026, 0.26, 2.5, 19], "900 K": [0.02, 0.2, 2.0, 16]}, "conductivity_over_relaxation_time_by_axis_1e18_per_ohm_m_s": {"best conducting": {"300 K": [0.043, 0.43, 4.0, 31], "600 K": [0.033, 0.33, 3.2, 26], "900 K": [0.026, 0.26, 2.5, 21]}, "second": {"300 K": [0.034, 0.34, 3.2, 21], "600 K": [0.026, 0.26, 2.5, 18], "900 K": [0.02, 0.2, 1.9, 15]}, "third": {"300 K": [0.025, 0.25, 2.4, 16], "600 K": [0.019, 0.19, 1.9, 15], "900 K": [0.015, 0.15, 1.5, 13]}}, "undoped_seebeck_coefficient_microvolt_per_K": {"900 K": 6}, "undoped_seebeck_coefficient_with_scattering_by_density_of_states_microvolt_per_K": {"900 K": 250}, "undoped_seebeck_coefficient_by_axis_microvolt_per_K": {"best conducting": {"900 K": 345}, "second": {"900 K": -426}, "third": {"900 K": -505}}, "undoped_conductivity_over_relaxation_time_1e18_per_ohm_m_s": {"900 K": 7.3e-05}, "undoped_conductivity_over_relaxation_time_by_axis_1e18_per_ohm_m_s": {"best conducting": {"900 K": 0.00013}, "second": {"900 K": 5.3e-05}, "third": {"900 K": 3.9e-05}}, "undoped_carriers_of_each_sign_per_cm3": {"900 K": 1800000000000000.0}, "fermi_level_above_the_conduction_band_bottom_eV": {"300 K": [-0.1, -0.04, 0.02, 0.16], "600 K": [-0.28, -0.16, -0.03, 0.13], "900 K": [-0.48, -0.3, -0.12, 0.1]}, "conductivity_mass_in_electron_masses": {"300 K": [0.82, 0.83, 0.88, 1.2], "600 K": [1.1, 1.1, 1.1, 1.4], "900 K": [1.4, 1.4, 1.4, 1.8]}, "seebeck_mass_in_electron_masses": {"300 K": [1.9, 1.9, 1.9, 1.9], "600 K": [1.9, 1.9, 1.9, 1.9], "900 K": [1.9, 1.9, 1.9, 1.8]}, "highest_power_factor_over_relaxation_time_1e10_W_per_m_K2_s": {"300 K": 12, "600 K": 26, "900 K": 33}, "doping_at_that_power_factor_per_cm3": {"300 K": 2e+20, "600 K": 4e+20, "900 K": 6e+20}, "seebeck_coefficient_at_that_power_factor_microvolt_per_K": {"300 K": -151, "600 K": -165, "900 K": -181}, "gap_of_these_bands_eV": 1.9}, "structure": {"cell": {"a": 6.556, "b": 7.584, "c": 6.626, "beta": 103.28}, "sites": [["As", "2a", 0.2211, 0, 0.3052], ["As", "2a", 0.2375, 0.5078, 0.1132], ["Se", "2a", 0.1043, 0.4035, 0.6061], ["Se", "2a", 0.3041, 0.6287, 0.7955], ["S", "2a", 0.1144, 0.0592, 0.9633], ["S", "2a", 0.3796, 0.7331, 0.324]], "relaxed_in": "r²SCAN+rVV10", "starting_structure": "a calculated one from the Alexandria database"}, "ground_state": {"method": "r²SCAN+rVV10", "program": "dft", "energy_above_hull_meV_per_atom": 82, "magnetic_order": "none"}, "notes_on_the_results": {"notes": ["The bands are r²SCAN's, corrected by a fit to HSE06's own levels at 36 k-points. Near the edges the fit misses a point that is left out of it by about 4 meV, on average.", "The bands have a gap of 1.90 eV, against a gap of 1.34 eV in r²SCAN with spin–orbit coupling.", "Within 0.3 eV of their bottom, the conduction bands have minima at a point near k = (0.4, 0.25, 0.35) (4 valleys, in one spin–orbit branch), at the zone-boundary point k = (0.5, 0, −0.5) (one valley, 0.01 eV higher), at a point near k = (0.4, 0.25, 0.35) (4 valleys, in one spin–orbit branch, 0.03 eV higher), at a point near k = (0.23, 0.31, 0.12) (4 valleys, in one spin–orbit branch, 0.18 eV higher) and further off at other points. Here k is in the reciprocal axes of the conventional cell. Valleys with a barrier of under 15 meV between them count as one. Where the coupling parts the spins, a valley that is named for a point may lie beside it. Where two bands cross, the interpolation can make the crossing look like a valley.", "The sums count the calculated bands' states within 1.2 eV of the band edges, with BoltzTraP2's limit on the Fermi function's argument (fd._FD_XMAX) set to 60. For the second set, our script finds the mean squared velocity at each energy in bins of 0.005 meV, on up to eight randomly shifted k-meshes.", "BoltzTraP2 interpolated the bands from 436 k-points that symmetry leaves distinct, and misses further points near the edges by about 2 meV. As a check, the sums were repeated with those further points in the interpolation, with other random shifts. That changes the given tables of Seebeck coefficients and conductivities by 1% or less, with a coefficient's size taken as at least 86 μV/K and at most 500.", "The undoped values hang on the gap, and the coefficient above all on the assumption that electrons and holes have the same relaxation time. At 900 K they hold only for a perfect crystal, since a real one's defects can outnumber so few carriers. At 300 and 600 K so few carriers cross the gap that they aren't given.", "The remaining notes are on the crystal's structure and ground state.", "The crystal's relaxation moved far from the starting structure."]}, "run_times": {"this_property": ["r²SCAN single point, 2 runs (12 atoms): 13 s (36 k-points) and 33 s (126 k-points) on 4 vCPUs (AMD EPYC).", "r²SCAN single point with band energies (12 atoms, 36 k-points, bands at 77 k-points): 13 s on 16 vCPUs (AMD EPYC).", "r²SCAN single point with band energies, 2 runs (12 atoms, 36 k-points): 19 s (bands at 38 k-points) and 21 s (bands at 39 k-points) on 4 vCPUs (AMD EPYC).", "r²SCAN+SOC single point with band energies, 9 runs (12 atoms, 36 k-points): from 17 s (bands at 6 k-points) to 1.7 min (bands at 97 k-points) on 16 vCPUs (AMD EPYC), summing to 7.4 min.", "Gaussian-process model of a hybrid's correction to the bands, 3 runs: 2 to 3 s each on 4 vCPUs (AMD EPYC), summing to 8 s.", "HSE06+SOC single point with band energies, 2 runs (12 atoms, 12 k-points, light settings): 3.8 min (bands at 12 k-points) and 5.3 min (bands at 18 k-points) on 16 vCPUs (AMD EPYC).", "BoltzTraP2, band interpolation and Boltzmann transport, 2 runs (12 atoms, 20 bands): 22 s (476 irreducible k-points) and 24 s (436 irreducible k-points) on 4 vCPUs (AMD EPYC).", "BoltzTraP2, band interpolation and search for valleys (12 atoms, 20 bands, 436 irreducible k-points): 3 s on 4 vCPUs (AMD EPYC).", "Together these used 4.6 vCPU-hours."]}}